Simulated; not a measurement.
{"material": "amorphous SiO₂/largely crystalline HfO₂ with an oxide layer of Ga, at 10.9×10¹⁴ cations/cm²", "family": "thinner and thicker dipole layers between amorphous silica and largely crystalline hafnia", "design": {"dopant": "Ga", "codopant": null, "share": 50, "cations": 12}, "added_cations_1e14_per_cm2": {"Ga": 10.88}, "method": "Learned potentials made this structure. NEP89 quenched the two films, and PET-MAD relaxed them, and then, with every mass set to 25 u, melted the middle of the stack at 5000 K, held it at 3200 K for 4.5 ps, cooled it to 1400 K in 9 ps and then to 100 K, and relaxed it. r²SCAN at 500 eV (PAW, Γ point, dipole correction) then relaxed it for up to 12 steps, towards 0.12 eV/Å. Atoms tagged 0 stayed where the potentials put them, and those tagged 2 moved as one body. The undoped stacks' and crystalline oxides' values were calculated beforehand in the DFT code, with the same PAW files. A threshold shift is the vacuum step of a blank, which is the same stack with a layer of HfO₂, less this stack's. The blank's layer has as many cations as this one. What HSE06 adds to the blank is taken from a blank with eight. No cell was tested for whether bonds still join the silica to the hafnia.", "check_against_measurements": "At this dose the method failed its check. With La, Al and Y, mean shifts from the blank were 0.37 V off, where predicting no shift gives 0.29, though the three came out in the measured order. From the stack with no layer, which wasn't the check's zero, they were 0.20 V off. The measured values were interpolated or scaled from other doses, and the other elements and quantities are unchecked at this one. No measured shift was compared for Ga.", "limits": "There is no silicon channel, gate metal or fixed charge, and the layer was put at the interface by hand. The potentials have no explicit long-range electrostatics. PET-MAD's energies favour large dipoles more than r²SCAN's do, so it probably exaggerates differences between layers. The slab's free faces can set its gap. The melt's height is fixed by an assumed volume for each oxide, which the added thickness mostly repeats.", "note": "This is one small glass. Its step scatters from glass to glass by 0.6 to 1.2 V, depending on the layer, so only the mean of many is a prediction. A state's shares are as the DFT code divides it among the atoms, and another division would give other shares.", "zero_of_the_shifts": "The blank only adds HfO₂ to HfO₂, which should shift nothing, yet its vacuum step lies 0.41 ± 0.05 V from that of the stack with no layer, for an unknown cause. So the zero of these shifts is unsure by about that much, and those from the blank were mostly more negative than the measured ones.", "threshold_shift_of_all_cells_V": {"mean": 0.132, "standard_error": 0.076, "cells": 128, "mean_from_the_stack_with_no_layer": 0.542}, "r2SCAN": {"vacuum_step_hafnia_less_silica_eV": -2.924, "slab_gap_eV": 2.963, "highest_filled_state_shares": {"Si": 0.04, "O": 0.95, "Hf": 0.0, "Ga": 0.02}, "lowest_empty_state_shares": {"Si": 0.0, "O": 0.48, "Hf": 0.4, "Ga": 0.11}, "threshold_shift_V": 0.674, "largest_force_left_eV_per_angstrom": 0.071, "dopants": {"Ga": {"effective_coordination_number": 4.47, "oxygen_bond_angstrom": 1.897, "share_of_its_oxygens_on_Si": 0.28, "share_of_its_oxygens_on_Hf": 0.72}}, "Si_O_Si_bridges": 41, "oxygens_on_one_Si": 14, "O_O_bonds": 0}, "structure_from_the_learned_potentials": {"cell_angstrom": [10.5, 10.5, 30.0], "elements": "Si O O O O Si Si O O O Si O Si O O Si Si O Si Si O O O O O O O Si O O Si O O O O O O O Si O Si Si O O Si O Si O O O O Si O O O O Si O O O Si O O Si O O Si O O Si Si Si O Hf Hf O O O O O O O O Hf O Hf O O O O O Hf O Hf O Hf O O O O O Hf Hf O O Hf Hf O O O O O Hf Hf O O O O Hf Hf O O O O Hf Hf O O O O Hf Hf O O Hf Hf O Hf Hf O O O Hf O O O Ga Ga O Ga O O O O Ga Ga O O O Ga O O O O Ga Ga Ga Ga O Ga O Ga O O", "tags": "000001011011011100101010101100101100001101100101011011011110000110100100221222121111112221212121122121112212111222111122122112111222222112212211111111111111111111111111111111", "positions_angstrom": [[2.89, 8.423, 5.981], [7.888, 6.806, 6.329], [8.286, 2.009, 7.308], [9.665, 8.575, 5.833], [4.387, 8.602, 5.406], [7.352, 0.979, 10.893], [6.776, 9.222, 8.863], [3.984, 3.13, 10.094], [7.863, 4.563, 12.999], [8.072, 8.752, 7.999], [10.429, 6.185, 14.464], [9.402, 4.341, 10.864], [1.938, 3.24, 7.048], [6.69, 8.269, 10.176], [6.913, 6.994, 12.442], [8.545, 5.477, 10.074], [1.843, 8.073, 8.522], [3.144, 2.26, 6.569], [7.806, 7.896, 11.332], [1.388, 6.0, 6.523], [6.336, 2.24, 10.718], [4.971, 0.527, 5.816], [0.204, 2.097, 16.601], [1.742, 9.541, 5.624], [6.981, 5.235, 10.614], [8.966, 5.626, 8.518], [8.917, 6.95, 10.639], [6.662, 5.354, 12.22], [0.643, 9.047, 7.981], [0.4, 2.81, 6.744], [10.432, 1.33, 10.434], [2.182, 4.626, 6.285], [9.821, 2.796, 13.145], [5.274, 5.04, 12.931], [7.006, 9.18, 5.571], [5.868, 2.868, 6.26], [1.496, 6.551, 8.054], [10.315, 5.756, 6.225], [2.153, 10.037, 10.793], [2.929, 9.64, 15.105], [8.16, 8.385, 6.404], [3.122, 0.027, 13.657], [4.535, 0.72, 13.889], [10.125, 0.452, 6.353], [8.85, 5.644, 6.894], [2.757, 0.82, 9.903], [0.329, 9.528, 6.443], [2.186, 8.574, 10.02], [4.987, 1.571, 8.32], [7.177, 0.154, 9.5], [1.086, 2.487, 10.776], [9.874, 1.693, 7.325], [1.941, 4.31, 17.262], [1.88, 1.032, 13.593], [2.157, 7.042, 5.546], [3.81, 4.698, 15.79], [2.696, 3.497, 16.005], [8.916, 1.469, 10.976], [2.965, 9.759, 12.192], [5.635, 9.435, 7.736], [4.702, 1.822, 6.727], [6.578, 3.609, 8.622], [3.113, 8.473, 7.598], [9.384, 4.185, 12.497], [6.822, 0.156, 12.129], [1.97, 3.516, 8.633], [2.473, 2.483, 9.865], [10.328, 1.296, 8.81], [8.047, 4.34, 6.43], [5.447, 2.68, 9.458], [7.188, 3.207, 7.152], [5.518, 9.542, 6.122], [3.451, 2.259, 22.767], [10.451, 0.789, 24.16], [8.03, 5.576, 16.155], [6.947, 2.259, 22.771], [5.196, 4.746, 24.536], [5.202, 7.188, 24.587], [5.191, 9.184, 20.924], [5.203, 9.996, 24.533], [3.243, 2.04, 16.494], [1.68, 10.035, 17.64], [8.683, 9.082, 20.912], [3.48, 0.242, 17.253], [1.616, 3.374, 14.848], [10.323, 4.907, 20.458], [10.448, 4.787, 22.579], [10.445, 7.51, 22.774], [10.456, 10.038, 22.575], [1.534, 8.71, 20.812], [1.704, 9.993, 24.53], [1.653, 8.065, 18.792], [3.448, 4.788, 22.581], [3.568, 4.938, 20.491], [10.449, 2.262, 22.773], [8.528, 2.558, 18.902], [10.213, 9.059, 18.691], [3.449, 7.508, 22.777], [8.697, 4.746, 24.535], [5.248, 9.672, 17.003], [6.953, 7.506, 22.768], [0.359, 1.784, 14.472], [8.832, 7.634, 19.291], [4.973, 3.45, 20.973], [1.703, 1.935, 24.583], [3.452, 0.789, 24.158], [5.245, 2.659, 19.084], [8.695, 7.191, 24.594], [3.496, 9.047, 19.029], [5.0, 6.915, 17.437], [6.925, 3.842, 19.26], [3.455, 10.033, 22.576], [6.949, 6.04, 24.163], [8.697, 3.376, 23.062], [8.844, 3.461, 20.919], [1.233, 7.048, 14.384], [1.894, 0.791, 20.727], [1.716, 4.189, 20.829], [6.948, 0.791, 24.162], [8.699, 8.626, 23.059], [4.079, 0.98, 19.116], [1.697, 4.743, 24.535], [8.703, 9.999, 24.527], [8.502, 6.119, 20.594], [10.239, 0.223, 17.16], [1.698, 8.624, 23.059], [10.064, 3.939, 18.749], [3.09, 6.553, 19.372], [7.38, 1.642, 14.623], [5.197, 1.94, 24.589], [5.198, 3.379, 23.061], [5.202, 8.624, 23.06], [1.693, 7.185, 24.589], [6.95, 10.036, 22.578], [10.444, 6.039, 24.165], [5.06, 7.744, 19.238], [8.302, 0.67, 17.444], [1.7, 3.377, 23.059], [3.446, 6.038, 24.166], [2.258, 7.217, 17.015], [8.697, 1.939, 24.588], [6.95, 4.784, 22.58], [0.232, 10.342, 20.541], [6.918, 8.814, 18.974], [10.314, 5.376, 13.089], [8.566, 8.778, 12.43], [5.148, 5.503, 14.7], [2.544, 7.827, 15.26], [8.397, 3.509, 16.97], [6.982, 5.051, 20.671], [5.455, 6.162, 20.46], [10.086, 5.144, 15.752], [10.251, 10.486, 15.262], [9.958, 1.193, 19.323], [6.963, 9.943, 20.658], [3.428, 5.713, 17.444], [0.583, 10.442, 10.991], [5.966, 1.877, 17.339], [6.862, 1.026, 19.674], [3.438, 10.296, 20.558], [8.115, 6.616, 17.776], [0.208, 6.638, 19.392], [6.639, 9.269, 14.734], [6.42, 4.406, 15.655], [6.98, 2.679, 15.967], [0.146, 3.893, 17.009], [7.784, 8.064, 13.951], [6.328, 0.426, 13.834], [4.228, 7.239, 14.829], [6.658, 0.088, 17.868], [9.075, 7.051, 14.833], [5.515, 8.154, 15.829], [6.662, 6.78, 15.193], [4.1, 4.227, 18.636]]}, "structure_after_r2SCAN": {"cell_angstrom": [10.5, 10.5, 30.0], "elements": "Si O O O O Si Si O O O Si O Si O O Si Si O Si Si O O O O O O O Si O O Si O O O O O O O Si O Si Si O O Si O Si O O O O Si O O O O Si O O O Si O O Si O O Si O O Si Si Si O Hf Hf O O O O O O O O Hf O Hf O O O O O Hf O Hf O Hf O O O O O Hf Hf O O Hf Hf O O O O O Hf Hf O O O O Hf Hf O O O O Hf Hf O O O O Hf Hf O O Hf Hf O Hf Hf O O O Hf O O O Ga Ga O Ga O O O O Ga Ga O O O Ga O O O O Ga Ga Ga Ga O Ga O Ga O O", "tags": "000001011011011100101010101100101100001101100101011011011110000110100100221222121111112221212121122121112212111222111122122112111222222112212211111111111111111111111111111111", "positions_angstrom": [[2.89, 8.423, 5.981], [7.888, 6.806, 6.329], [8.286, 2.009, 7.308], [9.665, 8.575, 5.833], [4.387, 8.602, 5.406], [7.365, 1.012, 10.871], [6.776, 9.222, 8.863], [3.984, 3.132, 10.101], [7.826, 4.762, 13.014], [8.072, 8.752, 7.999], [10.349, 6.478, 14.355], [9.366, 4.427, 10.865], [1.938, 3.24, 7.048], [6.629, 8.272, 10.154], [6.879, 7.134, 12.407], [8.514, 5.544, 10.052], [1.843, 8.073, 8.522], [3.144, 2.26, 6.569], [7.789, 7.976, 11.271], [1.388, 6.0, 6.523], [6.346, 2.269, 10.7], [4.971, 0.527, 5.816], [0.16, 2.438, 16.503], [1.742, 9.541, 5.624], [6.949, 5.325, 10.6], [8.966, 5.626, 8.518], [8.898, 7.018, 10.608], [6.616, 5.5, 12.194], [0.643, 9.047, 7.981], [0.4, 2.81, 6.744], [10.431, 1.353, 10.426], [2.182, 4.626, 6.285], [9.745, 2.985, 13.136], [5.215, 5.215, 12.891], [7.006, 9.18, 5.571], [5.868, 2.868, 6.26], [1.496, 6.551, 8.054], [10.315, 5.756, 6.225], [2.137, 10.064, 10.769], [2.864, 9.968, 15.059], [8.16, 8.385, 6.404], [3.094, 0.272, 13.563], [4.488, 0.992, 13.802], [10.125, 0.452, 6.353], [8.85, 5.644, 6.894], [2.739, 0.838, 9.875], [0.329, 9.528, 6.443], [2.188, 8.595, 10.023], [4.987, 1.571, 8.32], [7.21, 0.144, 9.51], [1.079, 2.514, 10.775], [9.874, 1.693, 7.325], [1.832, 4.667, 17.135], [1.87, 1.288, 13.442], [2.157, 7.042, 5.546], [3.702, 5.087, 15.685], [2.618, 3.862, 15.901], [8.922, 1.504, 10.989], [2.948, 9.866, 12.193], [5.635, 9.435, 7.736], [4.702, 1.822, 6.727], [6.578, 3.609, 8.622], [3.113, 8.473, 7.598], [9.338, 4.376, 12.49], [6.78, 0.231, 12.12], [1.97, 3.516, 8.633], [2.466, 2.499, 9.862], [10.328, 1.296, 8.81], [8.047, 4.34, 6.43], [5.441, 2.688, 9.444], [7.188, 3.207, 7.152], [5.518, 9.542, 6.122], [3.298, 2.775, 22.64], [10.297, 1.304, 24.033], [7.951, 5.923, 16.049], [6.793, 2.774, 22.644], [5.042, 5.262, 24.409], [5.048, 7.703, 24.46], [5.043, 9.645, 20.803], [5.049, 10.511, 24.406], [3.192, 2.422, 16.417], [1.555, 10.411, 17.532], [8.541, 9.551, 20.798], [3.36, 0.591, 17.129], [1.587, 3.675, 14.713], [10.179, 5.351, 20.316], [10.294, 5.302, 22.452], [10.292, 8.026, 22.647], [10.303, 10.553, 22.448], [1.408, 9.166, 20.694], [1.55, 10.508, 24.404], [1.518, 8.489, 18.674], [3.295, 5.303, 22.454], [3.425, 5.386, 20.366], [10.295, 2.777, 22.646], [8.361, 2.976, 18.764], [10.079, 9.492, 18.608], [3.296, 8.023, 22.65], [8.543, 5.262, 24.408], [5.146, 10.067, 16.904], [6.8, 8.022, 22.641], [0.387, 2.048, 14.382], [8.684, 8.063, 19.159], [4.828, 3.896, 20.84], [1.55, 2.45, 24.456], [3.298, 1.304, 24.031], [5.085, 3.103, 18.938], [8.542, 7.706, 24.467], [3.368, 9.484, 18.901], [4.867, 7.339, 17.335], [6.775, 4.288, 19.105], [3.302, 10.548, 22.449], [6.796, 6.556, 24.036], [8.544, 3.892, 22.935], [8.646, 3.964, 20.803], [1.114, 7.401, 14.26], [1.736, 1.24, 20.566], [1.568, 4.64, 20.724], [6.794, 1.306, 24.035], [8.545, 9.142, 22.932], [3.952, 1.412, 18.99], [1.543, 5.258, 24.408], [8.55, 10.515, 24.4], [8.356, 6.586, 20.474], [10.119, 0.602, 17.061], [1.545, 9.139, 22.932], [9.938, 4.339, 18.642], [2.957, 7.014, 19.292], [7.29, 1.963, 14.521], [5.043, 2.455, 24.462], [5.045, 3.894, 22.934], [5.048, 9.14, 22.933], [1.539, 7.701, 24.462], [6.796, 10.552, 22.451], [10.291, 6.554, 24.038], [4.921, 8.172, 19.132], [8.186, 1.041, 17.326], [1.546, 3.892, 22.932], [3.293, 6.554, 24.04], [2.136, 7.596, 16.907], [8.544, 2.455, 24.462], [6.797, 5.3, 22.453], [0.072, 10.782, 20.412], [6.787, 9.212, 18.888], [10.283, 5.576, 13.038], [8.536, 8.928, 12.312], [5.066, 5.843, 14.601], [2.444, 8.154, 15.132], [8.321, 3.86, 16.839], [6.862, 5.477, 20.53], [5.322, 6.594, 20.343], [10.028, 5.507, 15.691], [10.209, 10.786, 15.188], [9.786, 1.64, 19.237], [6.818, 10.392, 20.53], [3.309, 6.114, 17.309], [0.572, 10.463, 10.991], [5.895, 2.309, 17.243], [6.727, 1.464, 19.552], [3.281, 10.757, 20.414], [8.036, 7.03, 17.634], [0.075, 7.069, 19.278], [6.597, 9.578, 14.697], [6.31, 4.762, 15.606], [6.893, 3.044, 15.824], [0.047, 4.225, 16.91], [7.664, 8.351, 13.838], [6.275, 0.71, 13.76], [4.135, 7.583, 14.713], [6.528, 0.517, 17.74], [8.958, 7.3, 14.673], [5.419, 8.498, 15.742], [6.555, 7.107, 15.106], [3.962, 4.686, 18.512]]}, "run_times": ["melt and quench of 2 cells with the learned potential PET-MAD, 64 runs (174 atoms): 2,351 to 6,699 s each on 4 vCPUs (AMD EPYC, Intel Xeon).", "r²SCAN relaxation, 128 runs (174 atoms): 99 to 1,350 s each on 16 vCPUs (AMD EPYC, Intel Xeon).", "HSE06 single point, 4 runs (174 atoms): 418 to 975 s each on 16 vCPUs (AMD EPYC, Intel Xeon)."]}